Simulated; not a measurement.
{"subject": "A step of wet etching: the Si–H bond of Si(SiH₃)₂F–H, attacked in water by water, helped by NH₃, with 3 further water molecules", "context": "The cluster is a free molecule that stands for one site of silicon, with no lattice to hold it. The etchant is met in ammonia and the SC-1 clean. Clusters and etchants are crossed systematically, so this needn't be a workable etch, and one step's rate isn't a film's etch rate.", "cluster_smiles": "F[Si:1]([SiH3])([SiH3])[H:2]", "etchant_smiles": "[OH2:3].N", "numbered_atoms": "1 is the centre, 2 leaves it, and 3 or an atom like it attacks. Protons on N, O, S and halogens are free to move, so the names are of the starting forms.", "total_charge": 0, "method": {"search": "A learned potential (OrbMol-v2), with a correction for the solvent that we fitted to DFT, searched at random for the complexes, intermediates and saddles, with protons passing directly or by way of the other molecules. It kept only paths on which the named etchant breaks the named bond, though a water may bind the centre too, and which leave the cluster's other bonds whole. So an attack by another of the molecules, on another bond or on a capping group may be faster. Most of that search ran on a quicker network that we taught to copy the potential, which then refined the lowest. All structures are closed shells, so no path by way of radicals, or of the solid's own electrons and holes, was searched.", "structures_and_vibrations": "B3LYP-D4 in PySCF, in a C-PCM continuum of water with SMD's radii (but at least 2 Å for metals), then converged the lowest candidates, followed each saddle downhill to both its ends by relaxations in short steps, and gave the vibrations, by differences of its forces. Its basis is def2-SVP on H to F, and def2-TZVP on heavier atoms without the main groups' f functions, with diffuse functions on N, chalcogens and halogens. Every structure, vibration and energy here is from DFT or beyond. ", "energies": "Final energies are single points by PySCF, in the def2-TZVPD basis with density fitting, in SMD's continuum of water at 25 °C, with SMD18's radii for Br and I and at least 2 Å for each metal. Elements past Kr have def2's scalar-relativistic core potentials, and there is no other relativity, no spin–orbit coupling and no counterpoise correction. The second continuum is C-PCM, with 1.2 times the van der Waals radii (1.32 Å for H, and at least 2.4 Å for metals) and no surface tensions. The values in a vacuum are on the same structures. There most ions with two or more negative charges don't bind their last electrons, which only the basis holds in. CCSD(T) is a composite estimate of its basis limit in a vacuum, with ωB97M-V's solvation energy added: Hartree–Fock in quadruple zeta, MP2's correlation extrapolated from triple and quadruple zeta (both by PySCF), and Psi4's DLPNO-CCSD(T) less its local MP2 in triple zeta, with its normal cut-offs, but for a tight one on pairs and looser ones on triples. The bases are jun-cc-pV(n+d)Z for H, B to F and Al to Cl, cc-pwCVnZ for the d block, and aug-cc-pwCVnZ less its highest diffuse shell for the heavier p block, with core potentials from Cu on. The d block's outer cores and the heavier p block's d shells are correlated, and other cores are frozen. On 14 small reactions of ours, the local approximation was 0.014 eV (0.6% of their mean size) from canonical CCSD(T) on average, and at most 0.04 eV (3%), and bound every complex a little too weakly.", "charges_and_bond_orders": "Charges, Wiberg's bond orders (both in intrinsic atomic orbitals) and frontier levels are ωB97M-V's in SMD. Atoms are numbered by their lines in that point's own structure, and angles are in degrees.", "free_energies": "A free energy adds to each method's energy the zero-point and thermal terms of a rigid rotor and harmonic oscillator, with Grimme's free-rotor entropy for soft modes, at 1 mol/L. Each state is the lowest arrangement that was found for it, with no symmetry number or entropy of conformers, so values are for one bond. Changes of conformer and of hydrogen bonds, the moves of protons away from an intermediate's centre or within the reactants' and products' complexes, and a metal's uptake of water are all taken to be fast.", "barriers_and_rates": "The barrier is the largest rise in free energy along the path, from the separate reactants, their complex, or any intermediate that is reached before that rise's top. B3LYP-D4, with estimated thermal terms, judges which minima off the path are so reached. But where such a minimum seemed deep enough to raise the barrier, and its way in lay within about 30 kJ/mol of that top, ωB97M-V at 25 °C settles it for all methods. Every method's barrier is along the path that is lowest by ωB97M-V, which needn't be its own lowest. Rates are Eyring's, with no tunnelling or recrossing. The continuum is that of pure water at 25 °C at every temperature, which is a rough stand-in for a hot or concentrated bath, and its own entropy is counted in the energy. Bringing molecules together costs a gas's entropy here, so a barrier from the separate reactants probably grows too fast with temperature, by roughly 15 kJ/mol in 100 K, and these rates give no reliable activation energy."}, "known_errors": "These calculations missed their check against measurements, in every method. On 31 measured rates of molecules in water, ωB97M-V's barriers are 13 kJ/mol (17%) off on average, which is over a hundredfold in rate. It orders 49 of 53 clearly different pairs of molecules' rates rightly, but its differences are about as far off as the measured ones are large. Against 19 etch rates of Si, Ge and their compounds, each taken as one site's barrier, it's 27 kJ/mol (30%) off, and orders only 16 of 21 clear pairs rightly, so it doesn't predict selectivities. Its 22 activation energies are 30 kJ/mol (51%) too low on average. No molecule tested an oxidation, fluoride's attack on Si, or any bond of Si or Ge but Si–O, and nothing tested HfO₂, ZrO₂, a low-k film or any III–V compound but AlN. For Si–Si and Si–H bonds, ωB97M-V's barriers are 4 kJ/mol (5%) off on average against five etch rates of silicon, in baths with no oxidant. Water's own path also runs in such a bath, so a barrier above water's doesn't mean that this etchant slows the step. In our own tests, three new searches in place of the one, with an earlier and less thorough way of following them up, moved 102 barriers by 4 kJ/mol (6%) on average, 13 of them by over 10, and by at most 26. Converging and vibrating the structures again in a triple-zeta basis on every atom moved 21 smaller cases' barriers by 1.2 kJ/mol (1.4%) on average, and by at most 4. The forces leave out the grid's response. Adding it, on a finer grid, moved 34 structures' free energies by 0.3 kJ/mol on average (0.4% of a typical barrier), and by at most 3.", "separate_reactants": {"about": "The zero of every level is the cluster alone at 1 mol/L, and the etchant together with its waters at 1 mol/L, each in the continuum.", "cluster": {"centre": "Si2", "centre's_charge": 0.74, "centre's_neighbours": [{"atoms": "Si2–H5", "group": "H, which leaves", "length_ang": 1.486, "bond_order": 0.92, "charge": -0.14}, {"atoms": "Si2–F1", "group": "F", "length_ang": 1.648, "bond_order": 0.59, "charge": -0.6, "hydrogen_bonds_accepted": 0, "angle_from_the_leaving_atom": 106}, {"atoms": "Si2–Si3", "group": "SiH₃", "length_ang": 2.352, "bond_order": 0.97, "charge": 0.37, "angle_from_the_leaving_atom": 111}, {"atoms": "Si2–Si4", "group": "SiH₃", "length_ang": 2.352, "bond_order": 0.97, "charge": 0.37, "angle_from_the_leaving_atom": 110}], "highest_filled_eV": -9.706, "lowest_empty_eV": 0.716}, "etchant_with_its_waters": {"molecules": "NH₃ + 4 H₂O", "highest_filled_eV": -10.638, "imaginary_modes_counted_as_real_per_cm": ["34i"]}}, "mechanism": "associative: the centre takes a new group, and the bond breaks afterwards", "lowest_path_found": [{"point": "the reactants' complex", "molecules": "Si₃H₇F + NH₃ + 4 H₂O", "free_energy_at_25_C_kJ_per_mol": {"ωB97M-V": 20.6, "PBE0-D3(BJ)": 22.8, "r²SCAN-D4": 21.5, "LC-ωPBE-D3(BJ)": 21.1, "CCSD(T)": 30.1, "ωB97M-V in C-PCM": 22.1}, "energy_without_thermal_terms_by_ωB97M-V_kJ_per_mol": -39.7, "centre": "Si2", "centre's_charge": 0.72, "centre's_neighbours": [{"atoms": "Si2–H5", "group": "H, which leaves", "length_ang": 1.48, "bond_order": 0.92, "charge": -0.15}, {"atoms": "Si2–F1", "group": "F", "length_ang": 1.685, "bond_order": 0.52, "charge": -0.63, "hydrogen_bonds_accepted": 0, "angle_from_the_leaving_atom": 100}, {"atoms": "Si2–Si3", "group": "SiH₃", "length_ang": 2.347, "bond_order": 0.97, "charge": 0.37, "angle_from_the_leaving_atom": 116}, {"atoms": "Si2–Si4", "group": "SiH₃", "length_ang": 2.347, "bond_order": 0.97, "charge": 0.37, "angle_from_the_leaving_atom": 116}]}, {"point": "saddle 1", "what": "Between the two ends of its descents, Si2–O10 forms and H27 moves from O10 to N7.", "unstable_mode_per_cm": "793i", "that_mode_mostly_changes": ["N7–H27", "O10–H27"], "free_energy_at_25_C_kJ_per_mol": {"ωB97M-V": 26.6, "PBE0-D3(BJ)": 22.7, "r²SCAN-D4": 18.9, "LC-ωPBE-D3(BJ)": 21.3, "CCSD(T)": 40.8, "ωB97M-V in C-PCM": 28.8}, "energy_without_thermal_terms_by_ωB97M-V_kJ_per_mol": -29.6, "centre": "Si2", "centre's_charge": 0.74, "centre's_neighbours": [{"atoms": "Si2–H5", "group": "H, which leaves", "length_ang": 1.485, "bond_order": 0.91, "charge": -0.17}, {"atoms": "Si2–F1", "group": "F", "length_ang": 1.756, "bond_order": 0.43, "charge": -0.68, "hydrogen_bonds_accepted": 0, "angle_from_the_leaving_atom": 92}, {"atoms": "Si2–Si3", "group": "SiH₃", "length_ang": 2.353, "bond_order": 0.96, "charge": 0.34, "angle_from_the_leaving_atom": 120}, {"atoms": "Si2–Si4", "group": "SiH₃", "length_ang": 2.351, "bond_order": 0.96, "charge": 0.34, "angle_from_the_leaving_atom": 119}, {"atoms": "Si2–O10", "group": "OH₂", "length_ang": 2.005, "bond_order": 0.36, "charge": -0.78, "hydrogen_bonds_accepted": 1, "angle_from_the_leaving_atom": 85}], "other_changing_bonds": [{"atoms": "N7–H27", "length_ang": 1.321, "bond_order": 0.41}, {"atoms": "O10–H27", "length_ang": 1.187, "bond_order": 0.45}], "other_imaginary_modes_counted_as_real_per_cm": ["33i"]}, {"point": "intermediate 1", "what": "an adduct", "molecules": "Si₃H₈OF⁻ + NH₄⁺ + 3 H₂O", "free_energy_at_25_C_kJ_per_mol": {"ωB97M-V": 14.4, "PBE0-D3(BJ)": 17.3, "r²SCAN-D4": 13.9, "LC-ωPBE-D3(BJ)": 12.1, "CCSD(T)": 31.4, "ωB97M-V in C-PCM": 20.2}, "energy_without_thermal_terms_by_ωB97M-V_kJ_per_mol": -53.5, "centre": "Si2", "centre's_charge": 0.75, "centre's_neighbours": [{"atoms": "Si2–H5", "group": "H, which leaves", "length_ang": 1.49, "bond_order": 0.9, "charge": -0.17}, {"atoms": "Si2–F1", "group": "F", "length_ang": 1.93, "bond_order": 0.31, "charge": -0.67, "hydrogen_bonds_accepted": 1, "angle_from_the_leaving_atom": 86}, {"atoms": "Si2–Si3", "group": "SiH₃", "length_ang": 2.358, "bond_order": 0.95, "charge": 0.32, "angle_from_the_leaving_atom": 116}, {"atoms": "Si2–Si4", "group": "SiH₃", "length_ang": 2.351, "bond_order": 0.95, "charge": 0.34, "angle_from_the_leaving_atom": 119}, {"atoms": "Si2–O10", "group": "OH", "length_ang": 1.803, "bond_order": 0.52, "charge": -0.92, "hydrogen_bonds_accepted": 1, "angle_from_the_leaving_atom": 95}]}, {"point": "saddle 2", "what": "Between the two ends of its descents, Si2–H5 breaks and H19 moves from N7 to H5.", "unstable_mode_per_cm": "921i", "that_mode_mostly_changes": ["N7–H19", "H5–H19"], "free_energy_at_25_C_kJ_per_mol": {"ωB97M-V": 55.0, "PBE0-D3(BJ)": 42.8, "r²SCAN-D4": 30.7, "LC-ωPBE-D3(BJ)": 54.2, "CCSD(T)": 67.7, "ωB97M-V in C-PCM": 57.8}, "energy_without_thermal_terms_by_ωB97M-V_kJ_per_mol": 0.4, "centre": "Si2", "centre's_charge": 1.03, "centre's_neighbours": [{"atoms": "Si2–H5", "group": "H₂, which leaves", "length_ang": 1.953, "bond_order": 0.24, "charge": -0.28}, {"atoms": "Si2–F1", "group": "F", "length_ang": 1.686, "bond_order": 0.51, "charge": -0.64, "hydrogen_bonds_accepted": 0, "angle_from_the_leaving_atom": 176}, {"atoms": "Si2–Si3", "group": "SiH₃", "length_ang": 2.343, "bond_order": 0.93, "charge": 0.32, "angle_from_the_leaving_atom": 78}, {"atoms": "Si2–Si4", "group": "SiH₃", "length_ang": 2.341, "bond_order": 0.93, "charge": 0.34, "angle_from_the_leaving_atom": 75}, {"atoms": "Si2–O10", "group": "OH", "length_ang": 1.67, "bond_order": 0.73, "charge": -0.89, "hydrogen_bonds_accepted": 1, "angle_from_the_leaving_atom": 88}], "other_changing_bonds": [{"atoms": "H5–H19", "length_ang": 0.993, "bond_order": 0.46}, {"atoms": "N7–H19", "length_ang": 1.358, "bond_order": 0.4}]}, {"point": "the products' complex", "molecules": "Si₃H₆OF⁻ + NH₄⁺ + H₂ + 3 H₂O", "free_energy_at_25_C_kJ_per_mol": {"ωB97M-V": -62.6, "PBE0-D3(BJ)": -61.4, "r²SCAN-D4": -75.5, "LC-ωPBE-D3(BJ)": -63.8, "CCSD(T)": -59.7, "ωB97M-V in C-PCM": -61.3}, "energy_without_thermal_terms_by_ωB97M-V_kJ_per_mol": -97.0, "centre": "Si2", "centre's_charge": 1.13, "centre's_neighbours": [{"atoms": "Si2–H5", "group": "H₂, which leaves", "length_ang": 4.103, "bond_order": 0, "charge": 0.01}, {"atoms": "Si2–F1", "group": "F", "length_ang": 1.657, "bond_order": 0.56, "charge": -0.61, "hydrogen_bonds_accepted": 0}, {"atoms": "Si2–Si3", "group": "SiH₃", "length_ang": 2.366, "bond_order": 0.91, "charge": 0.29}, {"atoms": "Si2–Si4", "group": "SiH₃", "length_ang": 2.365, "bond_order": 0.91, "charge": 0.29}, {"atoms": "Si2–O6", "group": "O", "length_ang": 1.598, "bond_order": 0.95, "charge": -1.02, "hydrogen_bonds_accepted": 3}]}], "barrier": {"at_25_C_kJ_per_mol": {"ωB97M-V": 55.0, "PBE0-D3(BJ)": 42.8, "r²SCAN-D4": 30.7, "LC-ωPBE-D3(BJ)": 54.2, "CCSD(T)": 67.7, "ωB97M-V in C-PCM": 57.8}, "range_over_the_methods_kJ_per_mol": 37.0, "that_range_as_percent_of_ωB97M-V's_barrier": 67, "by_ωB97M-V_it_runs": "from the separate reactants to saddle 2", "its_parts_by_ωB97M-V_kJ_per_mol": {"energy_in_a_vacuum": -7.8, "the_continuum": 8.2, "zero_point_energy": -1.9, "thermal_enthalpy": -2.4, "minus_T_times_entropy": 58.9}, "the_same_rise_by_the_structures'_B3LYP-D4_kJ_per_mol": 58.2}, "rates": [{"celsius": 25, "barrier_by_ωB97M-V_kJ_per_mol": 55.0, "log10_of_the_rate_per_second_with_1_mol_per_L_of_etchant": {"ωB97M-V": 3.2, "PBE0-D3(BJ)": 5.3, "r²SCAN-D4": 7.4, "LC-ωPBE-D3(BJ)": 3.3, "CCSD(T)": 0.9, "ωB97M-V in C-PCM": 2.7}, "log10_of_the_dilute_rate_constant_from_the_separate_reactants_by_ωB97M-V_L_per_mol_s": 3.2}, {"celsius": 80, "barrier_by_ωB97M-V_kJ_per_mol": 65.7, "log10_of_the_rate_per_second_with_1_mol_per_L_of_etchant": {"ωB97M-V": 3.1, "PBE0-D3(BJ)": 4.9, "r²SCAN-D4": 6.7, "LC-ωPBE-D3(BJ)": 3.3, "CCSD(T)": 1.3, "ωB97M-V in C-PCM": 2.7}}], "other_minima": [{"point": "intermediate 2", "what": "an adduct", "molecules": "Si₃H₉OF + NH₃ + 3 H₂O", "free_energy_at_25_C_kJ_per_mol": {"ωB97M-V": 20.8, "PBE0-D3(BJ)": 22.9, "r²SCAN-D4": 21.4, "LC-ωPBE-D3(BJ)": 21.7, "CCSD(T)": 30.5, "ωB97M-V in C-PCM": 22.2}, "energy_without_thermal_terms_by_ωB97M-V_kJ_per_mol": -39.8, "centre": "Si2", "centre's_charge": 0.72, "centre's_neighbours": [{"atoms": "Si2–H5", "group": "H, which leaves", "length_ang": 1.48, "bond_order": 0.92, "charge": -0.15}, {"atoms": "Si2–F1", "group": "F", "length_ang": 1.686, "bond_order": 0.52, "charge": -0.64, "hydrogen_bonds_accepted": 0, "angle_from_the_leaving_atom": 100}, {"atoms": "Si2–Si3", "group": "SiH₃", "length_ang": 2.347, "bond_order": 0.97, "charge": 0.37, "angle_from_the_leaving_atom": 116}, {"atoms": "Si2–Si4", "group": "SiH₃", "length_ang": 2.347, "bond_order": 0.97, "charge": 0.37, "angle_from_the_leaving_atom": 116}, {"atoms": "Si2–O10", "group": "OH₂", "length_ang": 2.437, "bond_order": 0.16, "charge": -0.75, "hydrogen_bonds_accepted": 1, "angle_from_the_leaving_atom": 76}]}], "net_reaction": {"about": "That bond's reaction with the neutral reagent, between separate molecules in the continuum with no explicit water, each at 1 mol/L but for water, which is pure. Against eight measured equilibria, ωB97M-V's net reactions are 28 kJ/mol (109%) too favourable for the four in which HF replaces a borate's OH, and 6 (47%) off on average for the rest.", "smiles": "F[SiH]([SiH3])[SiH3] + O >> O[Si](F)([SiH3])[SiH3] + [H][H]", "free_energy_at_25_C_kJ_per_mol": {"ωB97M-V": -75.1, "PBE0-D3(BJ)": -67.2, "r²SCAN-D4": -79.7, "LC-ωPBE-D3(BJ)": -70.8, "CCSD(T)": -73.1, "ωB97M-V in C-PCM": -82.6}, "energy_without_thermal_terms_by_ωB97M-V_kJ_per_mol": -63.4}, "other_saddles_or_held_points": {"about": "These are the structures' own B3LYP-D4 energies, with no thermal terms, above the reactants' complex. None is on the paths above.", "list": [{"between": ["the reactants' complex", "intermediate 2"], "is_a_saddle": false, "energy_kJ_per_mol": 13.3, "changing_bonds_ang": ["Si–O 3.37"]}, {"between": ["the reactants' complex", "an adduct"], "is_a_saddle": true, "energy_kJ_per_mol": 20.4, "changing_bonds_ang": ["Si–N 3.08"]}]}, "starts_in_the_search": 10354, "series": ["Si–H, with F or SiH₃ on the centre, in which what changes is the number of SiH₃ groups on the centre", "MF–H with two M′H₃ groups, in which what changes is the elements M and M′", "Si(SiH₃)₂F–H with each etchant"], "structures_ang": {"the separate cluster": ["F -0.343 1.756 -1.430", "Si 0.253 0.349 -0.811", "Si -1.535 -1.158 -0.560", "Si 1.355 0.847 1.206", "H 1.220 -0.153 -1.822", "H -0.989 -2.445 -0.057", "H -2.519 -0.628 0.420", "H -2.216 -1.387 -1.861", "H 1.949 -0.410 1.734", "H 0.391 1.387 2.200", "H 2.435 1.843 0.982"], "the reactants' complex": ["F 1.939 -1.535 2.679", "Si 1.063 -0.730 1.486", "Si 2.735 0.454 0.341", "Si -0.449 0.549 2.746", "H 0.487 -1.890 0.770", "O 0.488 -0.922 -2.678", "N -0.637 2.949 -0.441", "O -1.403 -2.859 -2.227", "O -2.569 -1.164 -0.399", "O -0.236 0.281 -0.328", "H 4.029 0.391 1.075", "H 2.957 -0.107 -1.019", "H 2.361 1.885 0.196", "H -0.253 0.328 4.206", "H -1.858 0.208 2.416", "H -0.248 1.997 2.476", "H 0.308 -0.419 -1.844", "H 1.420 -1.180 -2.619", "H -1.509 3.232 0.012", "H -0.664 3.324 -1.392", "H 0.118 3.436 0.047", "H -0.651 -2.249 -2.432", "H -2.217 -1.860 -1.008", "H -1.124 -0.156 -0.317", "H -2.692 -1.610 0.453", "H -0.993 -3.637 -1.821", "H -0.401 1.284 -0.376"], "saddle 1": ["F 2.069 -1.218 2.597", "Si 1.007 -0.544 1.371", "Si 2.786 0.603 0.343", "Si -0.395 0.593 2.878", "H 0.606 -1.893 0.894", "O 0.534 -0.880 -2.550", "N -0.563 2.576 -0.499", "O -1.744 -2.423 -2.604", "O -2.566 -1.191 -0.288", "O -0.179 0.130 -0.098", "H 3.744 1.125 1.357", "H 3.558 -0.311 -0.548", "H 2.348 1.754 -0.494", "H -0.025 0.421 4.311", "H -1.811 0.150 2.727", "H -0.379 2.057 2.592", "H 0.349 -0.483 -1.662", "H 1.359 -1.377 -2.436", "H -1.545 2.830 -0.366", "H -0.302 2.834 -1.455", "H -0.007 3.151 0.139", "H -0.876 -1.949 -2.651", "H -2.343 -1.724 -1.092", "H -1.063 -0.320 -0.106", "H -2.680 -1.839 0.424", "H -1.516 -3.359 -2.503", "H -0.365 1.288 -0.280"], "intermediate 1": ["F 1.641 -1.357 1.504", "Si 0.444 -2.008 0.137", "Si 1.710 -0.669 -1.333", "Si -1.229 -1.127 1.534", "H 1.004 -3.353 0.450", "O 2.051 1.174 2.062", "N 0.299 2.782 0.585", "O -1.831 1.645 -0.839", "O -1.890 -0.589 -2.391", "O -0.748 -2.616 -1.071", "H 3.177 -0.854 -1.135", "H 1.448 0.785 -1.135", "H 1.432 -0.949 -2.773", "H -0.930 0.258 1.990", "H -1.332 -1.958 2.771", "H -2.592 -1.106 0.928", "H 1.892 0.210 1.889", "H 1.904 1.288 3.013", "H 0.873 3.292 -0.095", "H -0.137 3.460 1.219", "H -0.453 2.258 0.073", "H -1.818 0.822 -1.392", "H -2.607 1.548 -0.267", "H -1.473 -1.375 -1.936", "H -1.381 -0.469 -3.207", "H -0.371 -3.230 -1.719", "H 0.916 2.136 1.139"], "saddle 2": ["F -1.865 0.059 2.821", "Si -1.465 0.043 1.183", "Si -1.130 -2.247 0.821", "Si -3.319 1.064 0.182", "H -1.107 -0.032 -0.735", "O 3.035 0.263 -0.652", "N 0.613 -0.646 -2.216", "O 1.124 2.236 -0.721", "O 2.298 -0.289 1.926", "O -0.094 0.982 1.346", "H -1.312 -3.104 2.029", "H 0.245 -2.497 0.307", "H -2.090 -2.720 -0.214", "H -3.937 0.108 -0.777", "H -2.890 2.268 -0.583", "H -4.385 1.501 1.131", "H 3.987 0.422 -0.740", "H 2.887 0.001 0.292", "H -0.380 -0.288 -1.361", "H 0.542 -1.640 -2.447", "H 0.545 -0.104 -3.081", "H 1.455 3.094 -0.418", "H 1.917 1.647 -0.756", "H 2.113 -1.229 2.075", "H 1.411 0.132 1.823", "H 0.276 1.437 0.544", "H 1.527 -0.464 -1.780"], "the products' complex": ["F 2.278 -1.034 -0.863", "Si 1.119 0.082 -1.263", "Si 2.350 1.987 -1.935", "Si -0.067 -0.922 -3.046", "H -0.190 -3.343 0.580", "O 0.191 0.380 0.003", "N -2.259 -0.532 0.551", "O 0.859 -0.255 2.512", "O -1.625 -1.109 3.270", "O -0.264 2.897 0.815", "H 1.432 3.040 -2.452", "H 3.322 1.665 -3.017", "H 3.111 2.564 -0.791", "H 0.836 -1.296 -4.170", "H -0.776 -2.152 -2.594", "H -1.088 0.022 -3.578", "H -1.295 -0.171 0.251", "H -1.972 -0.494 3.934", "H -2.973 0.186 0.395", "H -2.207 -0.766 1.566", "H -2.506 -1.370 0.015", "H 0.674 -0.034 1.555", "H 1.498 -0.983 2.485", "H -0.698 -0.805 3.092", "H -0.074 -2.597 0.670", "H 0.400 3.073 1.498", "H -0.075 1.967 0.516"], "intermediate 2": ["F -3.890 0.897 0.076", "Si -2.273 0.424 0.148", "Si -1.468 1.098 -1.950", "Si -1.486 1.608 2.016", "H -2.450 -1.034 0.337", "O 1.028 -1.911 -1.832", "N 0.183 -2.078 2.368", "O 2.202 1.215 0.155", "O 2.936 0.033 -2.213", "O 0.006 -0.433 0.242", "H -2.454 1.980 -2.635", "H -0.196 1.854 -1.813", "H -1.219 -0.074 -2.832", "H -0.313 2.442 1.643", "H -1.070 0.687 3.106", "H -2.535 2.516 2.560", "H 0.381 -1.925 -2.554", "H 2.297 -0.721 -2.154", "H 0.676 -1.647 3.154", "H 0.659 -2.962 2.171", "H -0.752 -2.318 2.707", "H 0.766 0.200 0.282", "H 1.942 2.132 -0.023", "H 2.542 0.870 -0.708", "H 3.814 -0.376 -2.206", "H 0.576 -1.428 -1.094", "H 0.100 -1.047 1.049"]}, "run_times": ["search by a learned potential (OrbMol-v2) plus a model of solvation (27 atoms): 816 s on 32 vCPUs (AMD EPYC).", "convergence of saddles, with the descents to their ends, by B3LYP-D4 in C-PCM water, in PySCF, 4 runs (27 atoms): 364 to 1,054 s each on 8 vCPUs (AMD EPYC, Intel Xeon).", "relaxation of the lowest candidates by B3LYP-D4 in C-PCM water, in PySCF, 6 runs (27 atoms): 121 to 644 s each on 8 vCPUs (AMD EPYC, Intel Xeon).", "vibrations by B3LYP-D4 in C-PCM water, in PySCF, 6 runs (27 atoms): 691 to 1,712 s each on 16 vCPUs (AMD EPYC, Intel Xeon).", "search by a learned potential (OrbMol-v2) plus a model of solvation, 3 runs (11 to 16 atoms): 21 to 433 s each on 16 vCPUs (AMD EPYC, Intel Xeon).", "relaxation of the lowest candidates by B3LYP-D4 in C-PCM water, in PySCF, 5 runs (2 to 16 atoms): 12 to 155 s each on 4 vCPUs (AMD EPYC).", "vibrations by B3LYP-D4 in C-PCM water, in PySCF, 5 runs (2 to 16 atoms): 4 to 267 s each on 4 vCPUs (AMD EPYC).", "search by a learned potential (OrbMol-v2) plus a model of solvation, 2 runs (2 to 3 atoms): 10 to 13 s each on 4 vCPUs (AMD EPYC).", "def2-TZVPD single points in PySCF, in four functionals in SMD water, and in ωB97M-V also in C-PCM and a vacuum, 11 runs (2 to 27 atoms): 5 to 708 s each on 4 vCPUs (AMD EPYC)."]}